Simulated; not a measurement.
{"formula": "Mg5CuZn", "space_group": "P4/mmm", "property": "optical response and colour of a metal", "method": {"name": "r²SCAN", "program": "dft", "known_error": "In our tests on 21 metals, its reflectance near 633 nm missed the measured one by 4 percentage points in the median, but by 19 to 28 in copper, TiN and AuAl₂, and in an earlier test by 38 in VN."}, "notes": ["The spectrum is that of independent particles, without local fields or spin–orbit coupling. The free electrons' damping isn't calculated, but taken as 0.1 eV. The transitions between bands are smeared by 0.1 eV, and their lifetimes, which would smooth peaks and dips, are left out.", "A reflectance is a flat surface's at normal incidence, and the colour is that of its mirror reflection in daylight. They and ε are means over polarisations. The film is free-standing and has that mean ε, and the sunlight is AM1.5G. The sphere is far smaller than the wavelength, and a value for a range is a mean over photon energy. The dip is the lowest clear local minimum from 390 to 750 nm, and its place is only rough.", "The lowest plasmon is taken as the first energy at which ε₁ rises through zero with an ε₂ under 2, or under 5 if that zero is sharp. The strongest peak of energy loss can lie far higher. Over 8 eV ε₁ often grazes zero, so the plasmon can be many eV wide, and another zero could have counted. Its energy hasn't been tested against measurement."], "structure": {"cell": {"a": 4.494, "c": 6.821}, "sites": [["Mg", "1a", 0, 0, 0], ["Mg", "4i", 0, 0.5, 0.2844], ["Cu", "1b", 0, 0, 0.5], ["Zn", "1c", 0.5, 0.5, 0]], "relaxed_in": "r²SCAN", "starting_structure": "a calculated one from the Alexandria database"}, "values": {"unscreened_plasma_energy_of_free_electrons_eV": 7.05, "least_unscreened_plasma_energy_over_polarisations_eV": 6.68, "polarisation_of_plasmon_and_onset": "none, as they are those of the mean ε", "lowest_plasmon_eV": 11.2, "interband_onset_eV": null, "reflectance_percent": {"450 nm": 81, "550 nm": 78, "633 nm": 75, "650 nm": 73}, "permittivity_at_633_nm": {"ε1": -21, "ε2": 26}, "dip_in_reflectance": {"wavelength_nm": 720, "reflectance_percent": 71}, "interband_ε2": {"0.5 eV": 91, "0.75 eV": 30, "1 eV": 17, "1.25 eV": 22, "1.5 eV": 30, "2 eV": 24, "3 eV": 5.9, "5 eV": 1.4}, "plasmonic_quality_−ε1/ε2_at_633_nm": 0.79, "colour_CIELAB": {"L*": 91, "a*": -1, "b*": -2, "C*": 3}, "sunlight_absorbed_by_an_opaque_piece_percent": 21, "daylight_through_a_10_nm_film_percent": 17, "width_of_hyperbolic_range_eV": 0.0, "absorption_of_a_small_sphere_in_water_um2_per_um3": {"400 to 700 nm": 8.9, "700 to 1350 nm": 3.5}, "mean_interband_ε2_from_800_to_2500_nm": 31}, "ground_state": {"method": "r²SCAN", "program": "dft", "energy_above_hull_meV_per_atom": 85, "magnetic_order": "none"}, "notes_on_the_results": {"notes": ["The free electrons' plasma energy is 7.05 eV (7.2 across c and 6.7 along c). With the transitions between bands, the lowest plasmon lies at 11.20 eV, where the mean ε₁ rises through zero and ε₂, with the free electrons' part, is 0.30.", "Up to 8 eV, the mean ε₂ of the transitions between bands has a local peak of 30 at 1.5 eV. It is already over 1 at 0.3 eV, the lowest energy that is looked at, so no onset is given. A clear window, in which it stays under 1 just above the plasmon, is looked for only where the plasmon lies under 5 eV.", "At 633 nm, depending on the polarisation, it reflects 75% across c and 73% along c, a contrast of 2 points.", "The absorption of a small sphere of it in water has no strong, clear peak between 0.5 and 5 eV, but rises to 311 μm² per μm³ by 5 eV. The sphere's plasmon needs ε₁ near −3.5 and a small ε₂."]}, "run_times": {"this_property": ["r²SCAN single point with independent-particle optics (7 atoms, 490 k-points, 245-point k-mesh for the optics, 84 bands, k·p interpolation between the k-points): 56 s on 4 vCPUs (AMD EPYC)."]}}